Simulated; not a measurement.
{"formula": "La2CoGaSn", "space_group": "P4/mmm", "property": "electric field gradients and quadrupole couplings", "method": {"name": "r²SCAN", "program": "dft", "known_error": "In our tests on 74 crystals, 83 quadrupole couplings of various elements lay typically 10% from the measured ones, and within 25% four times in five, though small ones can be far off."}, "notes": ["The gradients are for atoms at rest. Vzz is the tensor's principal value of largest size. A coupling is the size of eQVzz/h, for the isotope's tabulated quadrupole moment Q (Stone, IAEA, INDC(NDS)-0833, 2021).", "Spin–orbit coupling is left out, which can move the gradients at and beside Sn. In our tests it moved some heavy elements' by next to nothing, and Bi's in Bi₂Se₃ by over half.", "The remaining notes are on the crystal's structure and ground state.", "r²SCAN puts the magnetic metals Cr, Fe and Co too low in energy beside many of their compounds, so one that has been made can seem unstable, most of all where that element is among its competing phases."], "caution": "Some of these results are doubtful; see the notes after them.", "structure": {"cell": {"a": 5.244, "c": 4.643}, "sites": [["La", "2e", 0, 0.5, 0.5], ["Co", "1b", 0, 0, 0.5], ["Ga", "1a", 0, 0, 0], ["Sn", "1c", 0.5, 0.5, 0]], "relaxed_in": "r²SCAN", "starting_structure": "a calculated one from the Alexandria database"}, "values": {"sites": {"La": {"Vzz_1e21_V_per_m2": 17.1, "asymmetry": 0.41, "isotope": "139La", "quadrupole_coupling_size_MHz": 85.4, "highest_NQR_line_MHz": 18.0}, "Co": {"Vzz_1e21_V_per_m2": -16.7, "asymmetry": 0.0, "isotope": "59Co", "quadrupole_coupling_size_MHz": 169, "highest_NQR_line_MHz": 36.3}, "Ga": {"Vzz_1e21_V_per_m2": -23.9, "asymmetry": 0.0, "Vzz_axis": "along c (towards a neighbouring Co)", "isotope": "69Ga", "quadrupole_coupling_size_MHz": 98.9, "highest_NQR_line_MHz": 49.5}, "Sn": {"Vzz_1e21_V_per_m2": -10.0, "asymmetry": 0.0}}}, "ground_state": {"method": "r²SCAN", "program": "dft", "energy_above_hull_meV_per_atom": 162, "magnetic_order": "none"}, "notes_on_the_results": {"notes": ["By Löwdin's projections, Ga's p orbital along the axis of Vzz holds 0.98 electrons, and the two across it 0.59 each on average. These counts move charge from anions to cations, so they compare only between sites with like neighbours, and to about 0.03 electron. In our tests such counts followed large changes of a gradient, but not always those of about 10%.", "At La, Co and Sn, a coarser mesh of k-points may change the gradient by up to a quarter, or by 0.04 × 10²¹ V/m² where it is small."]}, "run_times": {"this_property": ["r²SCAN single point with electric field gradients, 2 runs (5 atoms): 25 s (1,458 k-points) and 41 s (2,904 k-points) on 4 vCPUs (AMD EPYC).", "r²SCAN single point (5 atoms, 686 k-points): 21 s on 4 vCPUs (AMD EPYC).", "Together these used 5.8 vCPU-minutes."]}}